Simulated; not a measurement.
{"formula": "Y3ScO6", "space_group": "R-3", "property": "thermal expansion", "method": {"name": "the quasi-harmonic approximation to first order (Grüneisen's relation), by finite displacements in r²SCAN", "program": "The DFT code for the forces and stresses, with our own scripts for the phonons and their sums", "known_error": "In our test of r²SCAN on 31 insulators without moments, mostly simple and all bonded in three dimensions, the mean coefficient near 300 K was typically 9% from the measured one, and nine in ten were within 20%, while the seven whose axes were compared, all uniaxial, were typically 1 × 10⁻⁶/K off along an axis and 4 at worst, which a crystal that expands more may exceed."}, "notes": ["The phonons are frozen waves at one special wavevector, in a supercell of 40 atoms, with the crystal pulled and pushed by up to 0.8%.", "The modes and the stiffness are kept as at 0 K, so above 300 K a real crystal's coefficient usually rises further than these do.", "The full quasi-harmonic approximation, which lets the crystal soften as it swells, tends to overshoot in insulators. Here it takes each frequency as a straight line in the strain, which raised its value by 1 to 8% in our test on seven cubic crystals.", "In our test, a finer set of wavevectors typically moved the Grüneisen parameter of a group of modes by under 0.1, but by up to 0.4, and its mean frequency by up to 6%.", "Left out are defects, melting and other changes of phase, and any anharmonicity beyond the modes' shift with strain.", "A mean coefficient is over the directions, and at one temperature unless a range is named. The bulk moduli are Reuss's bound. Those at 0 and 300 K are the static lattice's at those temperatures' volumes, so they have only the softening that comes from swelling. The modes are grouped by frequency, and their Grüneisen parameters are weighted by heat capacity. Those, the thermal pressures and any compliances are at the volume of 0 K with zero-point motion, and the mean coefficient is the thermal pressure over three times the modulus there.", "The remaining notes are on the crystal's structure and ground state.", "The gap in r²SCAN is typically 20 to 30% too narrow, by our tests."], "values": {"mean_linear_expansion_at_300_K_1e-6_per_K": 6.5, "expansion_by_axis_at_300_K_1e-6_per_K": {"a": 7.2, "b": 7.2, "c": 5.1}, "thermal_pressure_by_axis_at_300_K_MPa_per_K": {"a": 3.1, "b": 3.1, "c": 2.7}, "compliances_at_0_K_per_TPa": {"S11 + S12": 4.48, "S13": -2.56, "S33": 7.84}, "mean_linear_expansion_by_temperature_1e-6_per_K": {"100 K": 1.9, "200 K": 5.0, "300 K": 6.5, "400 K": 7.2, "500 K": 7.6, "700 K": 7.9, "1000 K": 8.1, "1300 K": 8.2}, "mean_linear_expansion_from_300_to_1000_K_1e-6_per_K": 7.7, "fully_quasi_harmonic_expansion_at_300_K_1e-6_per_K": 6.6, "mean_gruneisen_parameter_at_300_K": 1.27, "mean_frequency_by_third_of_the_modes_cm-1": {"lowest": 173, "middle": 317, "highest": 503}, "gruneisen_parameter_by_third_of_the_modes": {"lowest": 0.8, "middle": 1.6, "highest": 1.4}, "part_of_mean_expansion_by_third_of_the_modes_1e-6_per_K": {"lowest": 1.7, "middle": 2.9, "highest": 1.9}, "thermal_pressure_at_300_K_MPa_per_K": 3.0, "zero_point_swelling_percent_of_volume": 0.64, "volume_at_300_K_Å3_per_atom": 14.24, "density_at_300_K_g_per_cm3": 4.76, "static_bulk_modulus_GPa": 155, "bulk_modulus_at_0_K_GPa": 152, "bulk_modulus_at_300_K_GPa": 150, "heat_capacity_at_constant_pressure_at_300_K_J_per_K_mol_atoms": 20.1, "specific_heat_at_300_K_J_per_g_K": 0.493}, "structure": {"cell": {"a": 9.444, "c": 10.956}, "sites": [["Y", "18f", 0.0412, 0.267, 0.2058], ["Sc", "3a", 0, 0, 0], ["Sc", "3b", 0, 0, 0.5], ["O", "18f", 0.0277, 0.1856, 0.8797], ["O", "18f", 0.0274, 0.2092, 0.4033]], "relaxed_in": "r²SCAN", "starting_structure": "a calculated one from the Materials Cloud three-dimensional crystals database, as copied in the data set Massive Atomic Diversity"}, "ground_state": {"method": "r²SCAN", "program": "dft", "energy_above_hull_meV_per_atom": 0, "magnetic_order": "none"}, "notes_on_the_results": {"notes": ["The wavevectors were chosen by the learned potentials PET-OMAD and PET-MAD, which give 7.2 and 6.9 × 10⁻⁶/K for the mean coefficient, on structures that the potentials relaxed and DFT didn't. To judge by them, this set may miss the mean coefficient by 0.2 × 10⁻⁶/K, and an axis by 0.5. In our tests such a set typically missed a denser one's mean coefficient by 1%, and one time in ten by 4%, and an axis by three times as much.", "Modes with a negative Grüneisen parameter cancel 2% of what the rest adds to the mean coefficient.", "In DFT the crystal passes our test of stability at the wavevectors that give these numbers, near the volume that zero-point motion gives it. It is stable throughout the zone in the learned potentials PET-OMAD, PET-MAD and PET-OMat, on structures that the potentials relaxed and DFT didn't.", "A separate calculation of its harmonic spectrum, by frozen waves, found no imaginary mode at its own wavevectors."]}, "run_times": {"this_property": ["The learned potential PET-OMAD, relaxation, and quasi-harmonic phonons in supercells (20-atom unit cell): 3.0 min on 4 vCPUs (AMD EPYC).", "The learned potential PET-MAD, relaxation, and quasi-harmonic phonons in supercells (20-atom unit cell): 6.8 min on 4 vCPUs (AMD EPYC).", "The learned potential PET-OMat, relaxation, and quasi-harmonic phonons in supercells (20-atom unit cell): 4.1 min on 4 vCPUs (AMD EPYC).", "r²SCAN single point, 28 runs (20 atoms, 81 k-points): 9 to 28 s each on 4 vCPUs (AMD EPYC), summing to 7.4 min.", "r²SCAN single point, 40 runs (40 atoms, 3×3×3 k-mesh): 16 to 60 s each on 16 vCPUs, summing to 16 min.", "Together these used 5.8 vCPU-hours."]}}